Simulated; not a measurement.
{"molecule": "NHF", "what": "The cross section and rate for the ionisation of fluorohydridonitrogen by electrons, with its polarisability, in the gas", "formula": "HFN", "about": "Each species is calculated as one molecule in vacuum, in its lowest form found. Molecules are chosen to fill series, and some have never been made.", "series": ["The ions of MHF, in the gas", "The ions of NFX, in the gas", "The ions of NHX, in the gas", "The ions of NHₙF, in the gas", "The ions of NH₂₋ₙFₙ, in the gas", "The ions of NHFₙ, in the gas"], "method": {"structure": "The lowest form found of the neutral, a doublet, from starts that the learned potential OrbMol-v2 proposed. It was relaxed in ωB97X-D3(BJ), in PySCF.", "cross_section": "The binary-encounter-Bethe (BEB) model of Kim and Rudd (Phys. Rev. A 50, 3954), a formula with no fitted constant, on the binding and kinetic energies of Hartree–Fock orbitals from PySCF 2.15.1. Those are in def2-TZVP. The level with the largest share (92%) of the orbital that ωB97X-D3(BJ)'s ion lacks is moved to ωB97M-V's vertical ionisation energy, as is any that lies above that, and the others keep Hartree–Fock's energies, which are often too deep. The rates depend strongly on those levels, so they're rougher than the peak. It's the total over all the ions that a collision gives, but leaves out excitation followed by autoionisation. Orbitals of like energies are listed together.", "on_G₀W₀'s_levels": "The same sum, on ωB97X-D3(BJ)'s orbitals in that basis, with their binding energies from PySCF's G₀W₀ (density-fitted, by analytic continuation), and with no level moved. Each estimates a band of the photoelectron spectrum, without spin–orbit coupling, though beyond about 20 eV a real band often breaks up into satellites. Levels that DFT puts deeper than 40 eV only keep DFT's energies, and are marked so. A level's make-up is Löwdin's, in the free atoms' orbitals. Each spin has levels of its own, which only roughly stand for the ion's multiplets.", "dipole_and_polarisability": "ωB97M-V without its VV10 term, in PySCF, with all electrons in x2c-TZVPPall and diffuse functions. The polarisability is the electronic part alone, from the dipole in small static fields."}, "checks_against_measurements": ["On 13 measured peak cross sections of main-group molecules (etchants, CO2 and halides of Si, Ga, Ge and Sn), BEB on Hartree–Fock's levels is off by a mean of 1.54 Å² (20.6%), and it misses the limits that were set beforehand (20% in values, 50% in their differences, and 85% of those with the right sign). Its mean signed error is -9.8%, and its largest is 3.71 Å². Its differences between related molecules are 38% off, and 10 of the 11 that are clearly not zero have the right sign. On those 13, BEB on G₀W₀'s levels is off by 22.7%, and misses the limits too. On 7 more (alcohols, oxides of nitrogen and C2H2), which are too few to judge, the two are off by 12.5% and 20.6%, or 16.1% and 19.5% with a rough value for SiMe4.", "The rates, and the cross sections away from the peak, aren't checked.", "On 240 measured photoelectron bands up to 20 eV, of 50 small closed-shell molecules with no metal (matched in order), G₀W₀ is off by a mean of 0.24 eV (1.6%) and at most 1.0 eV, which passes the limit of 3% that was set beforehand. On 58 measured first bands of closed shells, many with heavy atoms, G₀W₀ is off by a mean of 0.15 eV (1.3%) and at most 0.5 eV, which passes the limit of 3% that was set beforehand. Radicals' aren't checked.", "On 16 measured polarisabilities (of hydrides, halides, three metallocenes and OsO4), ωB97M-V is off by a mean of 0.31 Å³ (3.6%), which passes the limit of 6% that was set beforehand, as do its trends. It had no case like this one, so this counts as unchecked."], "doubts": ["Some of these results are doubtful; see the notes after them."], "vertical_ionisation_energy_eV": {"ωB97M-V": 12.05, "PBE0-D3(BJ)": 12.21, "r²SCAN-D4": 12.13, "B2GP-PLYP-D3(BJ)": 12.18, "CCSD(T)": 12.04}, "Hartree–Fock_orbitals_[binding_eV,kinetic_eV,electrons]": [[13.6, 60.8, 1], [14.2, 69.8, 1, "moved to the ionisation energy"], [14.5, 65.4, 1], [18.3, 78.2, 2], [18.8, 75.7, 1], [20.5, 69.2, 3], [28.2, 65.3, 1], [31.1, 70.8, 1], [44.9, 98.1, 2], [426.8, 602.4, 2], [716.6, 1013.4, 2]], "BEB_cross_section_Å²": {"15 eV": 0.116, "20 eV": 0.469, "30 eV": 1.37, "50 eV": 2.4, "70 eV": 2.83, "100 eV": 3.01, "200 eV": 2.71, "500 eV": 1.76, "1000 eV": 1.12}, "its_peak": {"eV": 108, "Å²": 3.01}, "BEB_rate_coefficient_for_Maxwellian_electrons_m³_per_s": {"kT = 2 eV": {"value": 1.6e-17, "with_the_methods'_highest_and_lowest_ionisation_energies": [1.5e-17, 1.6e-17]}, "kT = 3 eV": {"value": 2e-16, "with_the_methods'_highest_and_lowest_ionisation_energies": [1.9e-16, 2e-16]}, "kT = 5 eV": {"value": 1.9e-15, "with_the_methods'_highest_and_lowest_ionisation_energies": [1.8e-15, 1.9e-15]}, "kT = 10 eV": {"value": 1.3e-14, "with_the_methods'_highest_and_lowest_ionisation_energies": [1.3e-14, 1.3e-14]}}, "on_G₀W₀'s_levels": {"G₀W₀_levels_[binding_eV,kinetic_eV,electrons,make-up]": [[12.2, 68.9, 1, "74% N 2p, 25% F 2p"], [12.7, 65.8, 1, "50% N 2p, 29% F 2p"], [13.3, 69.0, 1, "47% N 2p, 34% F 2p"], [16.6, 78.5, 1, "87% F 2p"], [17.1, 77.3, 1, "71% F 2p"], [17.5, 76.4, 1, "68% F 2p, 21% N 2p"], [18.0, 75.0, 1, "75% F 2p, 25% N 2p"], [19.4, 65.8, 2, "52% F 2p, 32% N 2p"], [26.0, 69.6, 1, "47% N 2s"], [27.4, 72.4, 1, "51% N 2s"], [39.7, 97.7, 2, "76% F 2s"], [395.2, 601.6, 2, "100% N 1s", "DFT's"], [675.1, 1012.9, 2, "100% F 1s", "DFT's"]], "BEB_cross_section_Å²": {"15 eV": 0.163, "20 eV": 0.62, "30 eV": 1.64, "50 eV": 2.75, "70 eV": 3.19, "100 eV": 3.36, "200 eV": 2.99, "500 eV": 1.93, "1000 eV": 1.22}, "its_peak": {"eV": 104, "Å²": 3.36}, "BEB_rate_coefficient_for_Maxwellian_electrons_m³_per_s": {"kT = 2 eV": 2.1e-17, "kT = 3 eV": 2.6e-16, "kT = 5 eV": 2.3e-15, "kT = 10 eV": 1.6e-14}, "agreement": "Its first level, at 12.17 eV, is 1% above ωB97M-V's vertical ionisation energy. Its peak is 11% above that on Hartree–Fock's levels, and its rate at kT = 3 eV is 29% above theirs."}, "in_ωB97M-V": {"dipole_moment_D": 1.67, "mean_polarisability_Å³": 1.96}, "atoms_in_ωB97X-D3(BJ)_Å": "N 0.000 0.000 0.000; H -0.266 -0.127 0.991; F 1.155 -0.715 -0.042", "notes_on_the_results": {"doubts": ["In the reference determinant of CCSD(T), NHF⁺ at the neutral's structure is a mixture of spins (⟨S²⟩ is 0.48, against 0.00 for a pure singlet), which makes CCSD(T) less sure."]}, "run_times": ["ωB97X-D3(BJ) relaxations of a neutral species, with its vibrations, and its single points in four functionals and with spin–orbit coupling, and its ions at that structure, its Hartree–Fock orbitals and its dipole in small fields, in PySCF (3 atoms): 74 s on 4 vCPUs (AMD EPYC).", "ωB97X-D3(BJ) single points of a neutral and its cation, with the neutral's Hartree–Fock orbitals and G0W0 levels, in PySCF (3 atoms): 9 s on 4 vCPUs (AMD EPYC)."]}